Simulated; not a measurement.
{"formula": "PtHI", "space_group": "Ama2", "property": "effective masses", "method": {"name": "r²SCAN+rVV10 without spin–orbit coupling or phonons, as the bare bands' conductivity masses, averaged over each edge's carriers at 300 K", "program": "The DFT code and BoltzTraP2 26.3.1", "known_error": "In our tests against HSE06 with spin–orbit coupling, r²SCAN's mean masses were 8% off for the electrons of 12 semiconductors and 13% off for the holes of nine, which were mostly too light."}, "notes": ["A carrier's mass is the harmonic mean over directions.", "The distance to the next band is the least at one k-point, among the states within 0.1 eV of the edge.", "Spin–orbit coupling on its heavy atoms can change the masses markedly.", "Coordinates of k are in the reciprocal axes of the conventional cell.", "The remaining notes are on the crystal's structure and ground state.", "In our tests on compounds of Rh, Ir, Pd, Pt or Au with oxygen or a halogen, the gap in r²SCAN+rVV10 was typically 30 to 50% narrower than HSE06's, which may itself be too wide.", "With spin–orbit coupling a gap in r²SCAN+rVV10 is usually too narrow, so it needn't be nearer the real one than the gap without."], "values": {"electron_mass_mₑ": 1.2, "electron_masses_by_direction_mₑ": {"along c": 0.67, "along a": 1.2, "along b": 3.5}, "electron_density_of_states_mass_mₑ": 3.1, "effective_density_of_conduction_states_at_300_K_per_cm3": 1.4e+20, "conduction_bottom_at": "near k = (0.4, 0.02, 0.46)", "distance_to_the_next_conduction_band_eV": 0.19, "hole_mass_mₑ": 0.78, "hole_masses_by_direction_mₑ": {"along a": 0.51, "along b": 0.64, "along c": 2.9}, "hole_density_of_states_mass_mₑ": 1.5, "effective_density_of_valence_states_at_300_K_per_cm3": 4.8e+19, "valence_top_at": "near k = (0, 0.5, 0)", "distance_to_the_next_valence_band_eV": 0.27}, "structure": {"cell": {"a": 3.914, "b": 15.918, "c": 4.11}, "sites": [["Pt", "4b", 0.25, 0.0578, 0], ["H", "4a", 0, 0, 0.2522], ["I", "4b", 0.25, 0.3405, 0.3353]], "relaxed_in": "r²SCAN+rVV10", "starting_structure": "a calculated one from the Open Quantum Materials Database"}, "ground_state": {"method": "r²SCAN+rVV10", "program": "dft", "energy_above_hull_meV_per_atom": 13, "magnetic_order": "none"}, "notes_on_the_results": {"notes": ["The remaining notes are on the crystal's structure and ground state.", "The crystal's relaxation began in space group Pm with 6 atoms in the primitive cell, and ended within 0.03 Å of the higher symmetry of space group Ama2."]}, "run_times": {"this_property": ["r²SCAN+rVV10 single point with band energies, 2 runs (6 atoms, 72 k-points): 9 s (bands at 2 k-points) and 10 s (bands at 120 k-points) on 4 vCPUs.", "r²SCAN+rVV10 single point with band energies, 4 runs (6 atoms, 72 k-points): from 6 s (bands at 285 k-points) to 11 s (bands at 248 k-points) on 16 vCPUs, summing to 35 s.", "BoltzTraP2, band interpolation and Boltzmann transport (6 atoms, 4 bands, 613 irreducible k-points): 12 s on 4 vCPUs (AMD EPYC).", "Together these used 11 vCPU-minutes."]}}